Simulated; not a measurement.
{"formula": "Ag2MnCl4", "space_group": "I-42m", "property": "band gap", "method": {"name": "HSE06, without phonons or spin–orbit coupling", "program": "dft", "known_error": "We have no test on such magnets, and in our tests on 44 magnetic insulators of 3d metals HSE06 missed the measured gap by 0.7 eV on average."}, "notes": ["Whether the gap is direct is judged in the zone of the magnetic cell, which is twice as large as the crystal's primitive cell and folds its bands.", "Excitations within a partly filled d shell can absorb light far below this gap.", "The remaining notes are on the crystal's structure and ground state.", "r²SCAN+U+rVV10 can choose the wrong magnetic order, or give one to a crystal that really has none."], "caution": "The crystal's structure or ground state is in some doubt; see the notes after the results.", "values": {"band_gap_eV": 3.66, "gap_type": "direct", "least_direct_gap_eV": 3.66, "sizes_of_the_largest_moments_within_atomic_spheres_μB": {"Mn": 4.36}}, "structure": {"cell": {"a": 5.434, "c": 12.108}, "sites": [["Ag", "4d", 0, 0.5, 0.25], ["Mn", "2a", 0, 0, 0], ["Cl", "8i", 0.2577, 0.2577, 0.1087]], "relaxed_in": "r²SCAN+U+rVV10 (U = 1.7 eV on Mn)", "starting_structure": "a calculated one from the Alexandria database"}, "ground_state": {"method": "r²SCAN+U+rVV10", "program": "dft", "energy_above_hull_meV_per_atom": 96, "band_gap_eV": 2.61, "magnetic_order": "antiferromagnetic", "kind_of_order_is_decided_in_this_method": false}, "notes_on_the_results": {"notes": ["The remaining notes are on the crystal's structure and ground state.", "The crystal's relaxation moved far from the starting structure.", "Another structure of this formula, one built by analogy in space group Cmmm, lies 80 meV per atom below the crystal.", "The magnetic order is undecided, since the lowest states are too close to rank with confidence.", "The gap depends on the order: in r²SCAN+U+rVV10 and on the same k-points, another state, with a net moment of 5.0 μB per formula unit, has a gap that is 0.25 eV narrower."]}, "run_times": {"this_property": ["HSE06 single point with band energies (14 atoms, 25 k-points, bands at 5 k-points, spin-polarised): 65 s on 16 vCPUs (Intel Xeon)."]}}